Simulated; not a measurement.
{"formula": "BaAsO3", "space_group": "P1", "property": "elastic stiffness", "method": {"name": "r²SCAN, from the stresses under strains of about 1% with the atoms relaxed, at 0 K", "program": "dft", "known_error": "In our tests of r²SCAN on semiconductors and insulators without moments, the bulk modulus was typically 6% from the measured one (167 crystals), and the shear modulus 4%, mostly too high (57)."}, "notes": ["The constants are the independent ones, in Voigt's notation, with x along a and y in the plane of a and b.", "The first three moduli are a polycrystal's, as Hill's means of Reuss's and Voigt's bounds, and they give the sound speeds and the Debye temperature. The hydrostatic bulk modulus is a single crystal's, in the limit of zero pressure. The minimum conductivity is Cahill's estimate of what vibrations alone would carry in the same solid fully disordered, at high temperature, and isn't the crystal's.", "An elastically stable crystal can still have unstable vibrations.", "The remaining notes are on the crystal's structure and ground state.", "The gap in r²SCAN is typically 20 to 30% too narrow, by our tests."], "caution": "Some of these results are doubtful; see the notes after them.", "values": {"bulk_modulus_GPa": 27.2, "shear_modulus_GPa": 15.6, "young_modulus_GPa": 39.4, "poisson_ratio": 0.26, "elastically_stable": true, "elastic_constants_GPa": {"C11": 35.8, "C12": 15.6, "C13": 20.2, "C22": 42.5, "C23": 19.4, "C33": 94.8, "C44": 15.9, "C55": 18.2, "C66": 25.7, "C14": 5.7, "C15": 2.7, "C16": -11.7, "C24": -4.1, "C25": -0.2, "C26": -1.7, "C34": -9.1, "C35": 7.9, "C36": -5.3, "C45": -6.1, "C46": 2.4, "C56": 1.4}, "density_g_per_cm3": 4.67, "hydrostatic_bulk_modulus_GPa": 22.9, "bulk_modulus_bounds_GPa": [22.9, 31.5], "shear_modulus_bounds_GPa": [11.4, 19.8], "universal_anisotropy_index": 4.0, "bulk_over_shear_modulus": 1.74, "young_moduli_along_x_y_z_GPa": [16.1, 29.3, 71.6], "linear_compressibilities_along_x_y_z_per_TPa": [30.6, 10.5, 2.46], "longitudinal_sound_speed_km_per_s": 3.21, "transverse_sound_speed_km_per_s": 1.83, "mean_sound_speed_km_per_s": 2.03, "debye_temperature_K": 229, "minimum_lattice_thermal_conductivity_W_per_m_K": 0.55}, "structure": {"cell": {"a": 5, "b": 5.598, "c": 7.344, "alpha": 107.99, "beta": 108.16, "gamma": 89.46}, "sites": [["Ba", "1a", 0, 0, 0], ["Ba", "1a", 0.2046, 0.6677, 0.465], ["As", "1a", 0.5173, 0.4903, -0.0176], ["As", "1a", 0.6367, 0.1814, 0.5643], ["O", "1a", 0.2998, 0.0994, 0.3915], ["O", "1a", 0.3439, 0.6889, 0.8653], ["O", "1a", 0.3907, 0.4021, 0.1387], ["O", "1a", 0.5147, 0.2047, 0.7962], ["O", "1a", 0.7669, 0.8968, 0.5734], ["O", "1a", 0.8583, 0.6039, 0.0954]], "relaxed_in": "r²SCAN", "starting_structure": "a calculated one from the Open Quantum Materials Database"}, "ground_state": {"method": "r²SCAN", "program": "dft", "energy_above_hull_meV_per_atom": 81, "magnetic_order": "none"}, "notes_on_the_results": {"notes": ["The crystal is so anisotropic that its polycrystal's moduli are only a rough guide.", "The remaining notes are on the crystal's structure and ground state.", "The crystal's relaxation moved far from the starting structure."]}, "run_times": {"this_property": ["r²SCAN relaxation in a fixed cell for the elastic constants, 13 runs (10 atoms, 120 k-points): from 19 s (6 steps) to 42 s (8 steps) on 16 vCPUs (AMD EPYC), summing to 6.6 min."]}}